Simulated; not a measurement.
{"material": "amorphous SrO on GaP", "family": "amorphous insulators on silicon, germanium and other cubic channels", "design": {"channel": "GaP", "host": "Sr", "guest": null, "share": 0.1, "nitrogen": 0}, "what": "one periodic stack of amorphous SrO and GaP(001), with two interfaces", "formula": "Ga48Sr58O70P40", "method": "A stack is periodic, with two abrupt interfaces on GaP(001), and has no native oxide, interlayer, hydrogen or fixed charge. Both of the channel's faces end in Ga. The insulator has just enough extra anions to take the electrons of the faces' cut bonds. The insulator was melted and quenched between the faces by the learned potential PET-MAD, with every mass set to 25 u, under restraints that keep the channel whole, its back bonds free of anions, the anions apart and the film unpolarised. Then r²SCAN relaxed it for up to about eight steps at one k-point, with the channel's inner planes held, and lined up the two sides by the potentials at their atoms. The insulator's edges are medians over 6 cells of the glass alone, which PET-MAD quenched and r²SCAN relaxed. They are from PBE0 with 1/ε∞ of exact exchange, in one snapshot of PET-MAD's zero-point and 300 K vibrations. The channel's edges are HSE06's at r²SCAN's lattice, with the valence edge raised as spin–orbit coupling raises r²SCAN's. The code is our DFT code, but for the channel's lattice and spin–orbit shift and the glass's ε∞, which are VASP's.", "check_against_measurements": {"summary": "This method failed its check, against internal photoemission from one group on 12 channels and photoemission from seven groups on silicon. Between channels, a change in the insulator's conduction edge over the channel's valence edge was 0.68 eV off (root mean square), where 0.5 was allowed and predicting no change gives 0.70. A change of insulator was 0.69 eV off for electrons, against 0.64, and 0.87 for holes, against 0.92. Without silica, both were about twice as far off as predicting no change. Against internal photoemission, the conduction edges of insulators other than silica lay 0.5 eV too low on silicon, on average, and 0.5 eV too high on germanium. Barriers for holes were 0.7 eV too high on average, and Al₂O₃'s and HfO₂'s on silicon 0.9 to 2.3 eV too high. Nine of the alloy channels weren't compared, SiGe among them. The channel's gap, which the barrier for electrons subtracts, is unchecked, as are the density, the permittivity and the bonds.", "properties": {}}, "caveats": ["The potential feels no long-range field, and it sets where the ions near the interface end up, and so the interface's dipole. Melting eight pairs again in r²SCAN moved their mean barriers by up to 0.7 eV, and the standard errors leave that out.", "A stack has a gap if r²SCAN gives it over 0.3 eV at its one k-point. The others are averaged in, and the mean is unsound if they are the majority.", "By our own rule, a cell is partly crystallised if its cations' strongest Bragg peak is over half a perfect crystal's. Glassy ones have 0.15 to 0.4 of it, and some lie between.", "The hybrid's gaps of these glasses can miss those of real films by about 2 eV either way. Silica's is 9.9 eV against a measured 8.9 (Afanas'ev and Stesmans, 2000)."], "this_stack": {"electron_barrier_ev": 0.603, "hole_barrier_ev": 1.285, "r2scan_gap_at_one_k_point_ev": 1.926}, "mean_of_all_stacks": {"electron_barrier_ev": 0.47, "hole_barrier_ev": 1.418, "percent_with_a_gap": 100.0}, "partly_crystallised": false, "strongest_bragg_peak_of_the_cations": 0.295, "mean_atom_of_the_channel_faces": {"bonds_to_insulator_anions": 1.938, "bonds_to_insulator_cations": 0.0, "bonds_along_the_face": 0.0, "share_with_under_four_bonds": 0.062}, "largest_force_left_ev_angstrom": 0.079, "quench_ps": 14.1, "structure_from_learned_potential": {"lattice_angstrom": [[10.9, 0.0, 0.0], [0.0, 10.9, 0.0], [0.0, 0.0, 40.452]], "sites_fractional": [["Ga", 0.0242, 0.0231, 0.337], ["Ga", 0.2463, 0.2448, 0.3327], ["Ga", 0.0173, 0.5131, 0.3364], ["Ga", 0.2409, 0.736, 0.3336], ["Ga", 0.4525, 0.9671, 0.3399], ["Ga", 0.7979, 0.2866, 0.3405], ["Ga", 0.4696, 0.4637, 0.3415], ["Ga", 0.7332, 0.7446, 0.3338], ["P", 0.1257, 0.3792, 0.3019], ["P", 0.3723, 0.1149, 0.3022], ["P", 0.1221, 0.8749, 0.3033], ["P", 0.3786, 0.6127, 0.3049], ["P", 0.628, 0.3709, 0.3078], ["P", 0.883, 0.1349, 0.3043], ["P", 0.615, 0.8816, 0.3048], ["P", 0.8735, 0.6278, 0.3043], ["Ga", 0.0018, 0.2528, 0.2686], ["Ga", 0.2468, 0.9973, 0.2686], ["Ga", 0.9978, 0.7523, 0.2693], ["Ga", 0.2521, 0.4998, 0.2688], ["Ga", 0.5033, 0.2464, 0.2709], ["Ga", 0.7516, 0.0056, 0.2707], ["Ga", 0.4991, 0.7469, 0.27], ["Ga", 0.7457, 0.4977, 0.2706], ["P", 0.125, 0.125, 0.2358], ["P", 0.375, 0.375, 0.2358], ["P", 0.125, 0.625, 0.2358], ["P", 0.375, 0.875, 0.2358], ["P", 0.625, 0.125, 0.2358], ["P", 0.875, 0.375, 0.2358], ["P", 0.625, 0.625, 0.2358], ["P", 0.875, 0.875, 0.2358], ["Ga", 0.0, 0.0, 0.2021], ["Ga", 0.25, 0.25, 0.2021], ["Ga", 0.0, 0.5, 0.2021], ["Ga", 0.25, 0.75, 0.2021], ["Ga", 0.5, 0.0, 0.2021], ["Ga", 0.75, 0.25, 0.2021], ["Ga", 0.5, 0.5, 0.2021], ["Ga", 0.75, 0.75, 0.2021], ["P", 0.125, 0.375, 0.1684], ["P", 0.375, 0.125, 0.1684], ["P", 0.125, 0.875, 0.1684], ["P", 0.375, 0.625, 0.1684], ["P", 0.625, 0.375, 0.1684], ["P", 0.875, 0.125, 0.1684], ["P", 0.625, 0.875, 0.1684], ["P", 0.875, 0.625, 0.1684], ["Ga", 0.0, 0.25, 0.1347], ["Ga", 0.25, 0.0, 0.1347], ["Ga", 0.0, 0.75, 0.1347], ["Ga", 0.25, 0.5, 0.1347], ["Ga", 0.5, 0.25, 0.1347], ["Ga", 0.75, 0.0, 0.1347], ["Ga", 0.5, 0.75, 0.1347], ["Ga", 0.75, 0.5, 0.1347], ["P", 0.125, 0.125, 0.101], ["P", 0.375, 0.375, 0.101], ["P", 0.125, 0.625, 0.101], ["P", 0.375, 0.875, 0.101], ["P", 0.625, 0.125, 0.101], ["P", 0.875, 0.375, 0.101], ["P", 0.625, 0.625, 0.101], ["P", 0.875, 0.875, 0.101], ["Ga", 0.0014, 0.9967, 0.0687], ["Ga", 0.2527, 0.2505, 0.0686], ["Ga", 0.0013, 0.5023, 0.0678], ["Ga", 0.2495, 0.7495, 0.0673], ["Ga", 0.503, 0.0007, 0.0668], ["Ga", 0.7503, 0.2482, 0.0671], ["Ga", 0.5045, 0.5005, 0.0647], ["Ga", 0.7463, 0.7498, 0.0652], ["P", 0.1332, 0.3784, 0.0355], ["P", 0.3774, 0.1299, 0.0347], ["P", 0.124, 0.8756, 0.0347], ["P", 0.3695, 0.6306, 0.0303], ["P", 0.6379, 0.3719, 0.03], ["P", 0.8784, 0.1189, 0.0355], ["P", 0.6236, 0.8851, 0.0286], ["P", 0.88, 0.6237, 0.0326], ["Ga", 0.0173, 0.2389, 0.0065], ["Ga", 0.2366, 0.0173, 0.0037], ["Ga", 0.9956, 0.7624, 0.9998], ["Ga", 0.2629, 0.4762, 0.998], ["Ga", 0.4902, 0.2567, 0.9989], ["Ga", 0.7889, 0.9915, 0.9958], ["Ga", 0.4563, 0.7913, 0.9985], ["Ga", 0.8059, 0.4645, 0.9986], ["O", 0.1658, 0.5458, 0.7146], ["Sr", 0.2752, 0.5653, 0.5084], ["O", 0.5014, 0.6845, 0.5717], ["O", 0.4171, 0.4077, 0.5257], ["O", 0.2116, 0.2161, 0.5774], ["O", 0.1247, 0.1291, 0.9832], ["O", 0.5388, 0.7471, 0.7273], ["Sr", 0.9567, 0.5275, 0.6885], ["Sr", 0.0073, 0.0718, 0.9349], ["O", 0.3992, 0.3883, 0.9854], ["Sr", 0.736, 0.7278, 0.6958], ["O", 0.7612, 0.5129, 0.9566], ["Sr", 0.2488, 0.7135, 0.9411], ["O", 0.1632, 0.2461, 0.4273], ["Sr", 0.7295, 0.8143, 0.4662], ["O", 0.3625, 0.8653, 0.6603], ["Sr", 0.4053, 0.2458, 0.7181], ["O", 0.1677, 0.6346, 0.796], ["Sr", 0.2089, 0.7212, 0.6229], ["Sr", 0.4204, 0.8633, 0.5449], ["Sr", 0.1088, 0.6173, 0.8555], ["O", 0.6604, 0.199, 0.5201], ["Sr", 0.5544, 0.426, 0.6606], ["Sr", 0.8421, 0.7103, 0.9344], ["O", 0.3539, 0.609, 0.448], ["Sr", 0.0847, 0.2506, 0.8665], ["Sr", 0.8462, 0.2017, 0.485], ["O", 0.8322, 0.1316, 0.6002], ["O", 0.3105, 0.948, 0.8164], ["O", 0.5604, 0.1625, 0.6813], ["Sr", 0.0322, 0.7848, 0.3974], ["Sr", 0.6, 0.565, 0.7563], ["Sr", 0.428, 0.2089, 0.5531], ["Sr", 0.4813, 0.7177, 0.3993], ["O", 0.9506, 0.6161, 0.8941], ["O", 0.3651, 0.5507, 0.6447], ["Sr", 0.3013, 0.9363, 0.8715], ["O", 0.8833, 0.7451, 0.5071], ["Sr", 0.5403, 0.9897, 0.9524], ["O", 0.7591, 0.2132, 0.3797], ["O", 0.5332, 0.8765, 0.4378], ["Sr", 0.5652, 0.3754, 0.4831], ["O", 0.6105, 0.8726, 0.5151], ["O", 0.0069, 0.697, 0.6501], ["O", 0.501, 0.05, 0.3763], ["O", 0.451, 0.2561, 0.443], ["Sr", 0.9807, 0.1926, 0.3993], ["O", 0.7514, 0.0593, 0.9554], ["Sr", 0.8715, 0.5684, 0.6153], ["Sr", 0.3269, 0.8232, 0.4643], ["Sr", 0.7183, 0.9821, 0.3948], ["O", 0.9095, 0.4079, 0.3602], ["Sr", 0.7045, 0.6744, 0.5442], ["O", 0.7019, 0.7408, 0.3767], ["Sr", 0.0162, 0.4639, 0.933], ["O", 0.1875, 0.5806, 0.572], ["Sr", 0.4007, 0.4999, 0.5845], ["O", 0.8952, 0.6769, 0.4322], ["O", 0.5091, 0.7538, 0.9564], ["O", 0.4524, 0.5709, 0.7988], ["O", 0.3399, 0.911, 0.9791], ["O", 0.8491, 0.4826, 0.5588], ["Sr", 0.774, 0.5264, 0.4041], ["O", 0.6874, 0.906, 0.6635], ["O", 0.2068, 0.4207, 0.8759], ["Sr", 0.0474, 0.1828, 0.6234], ["O", 0.1971, 0.801, 0.5125], ["O", 0.2801, 0.7241, 0.8827], ["Sr", 0.0614, 0.7033, 0.7495], ["O", 0.1238, 0.6314, 0.3565], ["O", 0.2686, 0.1926, 0.6705], ["O", 0.1687, 0.907, 0.4311], ["O", 0.2169, 0.8821, 0.7393], ["Sr", 0.3989, 0.5388, 0.8605], ["Sr", 0.3345, 0.3252, 0.926], ["Sr", 0.2769, 0.4616, 0.7682], ["O", 0.9398, 0.2565, 0.9095], ["Sr", 0.0401, 0.732, 0.551], ["O", 0.1423, 0.1352, 0.3561], ["O", 0.271, 0.2408, 0.764], ["O", 0.9821, 0.0446, 0.6659], ["Sr", 0.3042, 0.4204, 0.4182], ["O", 0.8905, 0.8733, 0.9788], ["Sr", 0.2053, 0.2333, 0.4855], ["Sr", 0.7642, 0.1086, 0.6591], ["O", 0.4951, 0.4466, 0.9061], ["O", 0.1068, 0.4301, 0.5021], ["Sr", 0.5449, 0.0532, 0.4793], ["Sr", 0.1807, 0.9867, 0.6855], ["Sr", 0.0758, 0.3972, 0.5619], ["O", 0.8064, 0.0205, 0.4504], ["Sr", 0.5487, 0.2587, 0.3907], ["O", 0.1729, 0.0878, 0.8954], ["Sr", 0.1607, 0.0294, 0.5479], ["Sr", 0.0176, 0.9092, 0.4767], ["Sr", 0.1977, 0.0509, 0.7783], ["O", 0.3494, 0.8401, 0.3576], ["O", 0.5135, 0.9962, 0.5861], ["O", 0.772, 0.4096, 0.4573], ["Sr", 0.3579, 0.6607, 0.6979], ["O", 0.53, 0.3162, 0.6048], ["O", 0.0318, 0.1044, 0.504], ["O", 0.5324, 0.4972, 0.3828], ["Sr", 0.348, 0.7676, 0.7861], ["O", 0.1033, 0.8853, 0.591], ["O", 0.4595, 0.4573, 0.7186], ["Sr", 0.7253, 0.3021, 0.5741], ["O", 0.3558, 0.3411, 0.358], ["O", 0.0414, 0.6884, 0.9618], ["O", 0.0161, 0.3969, 0.6364], ["Sr", 0.2825, 0.069, 0.4056], ["O", 0.224, 0.5001, 0.9546], ["O", 0.7803, 0.7841, 0.589], ["O", 0.8589, 0.6287, 0.7349], ["O", 0.729, 0.5523, 0.6599], ["O", 0.3542, 0.0606, 0.5109], ["O", 0.5202, 0.2014, 0.9567], ["Sr", 0.5664, 0.8033, 0.6196], ["Sr", 0.5408, 0.5351, 0.956], ["Sr", 0.743, 0.2761, 0.9375], ["O", 0.9111, 0.3396, 0.9818], ["Sr", 0.9301, 0.5448, 0.4815], ["O", 0.9423, 0.9737, 0.3739], ["Sr", 0.7175, 0.9905, 0.5604], ["Sr", 0.9227, 0.8837, 0.6274], ["Sr", 0.4308, 0.1301, 0.6313], ["Sr", 0.5132, 0.9421, 0.6987], ["Sr", 0.2117, 0.4085, 0.665]]}, "structure_after_r2scan": {"lattice_angstrom": [[10.9, 0.0, 0.0], [0.0, 10.9, 0.0], [0.0, 0.0, 40.452]], "sites_fractional": [["Ga", 0.0205, 0.0194, 0.3364], ["Ga", 0.2397, 0.2399, 0.3337], ["Ga", 0.0124, 0.5138, 0.336], ["Ga", 0.2371, 0.735, 0.3338], ["Ga", 0.448, 0.9659, 0.3398], ["Ga", 0.8, 0.2853, 0.3417], ["Ga", 0.4653, 0.4592, 0.3416], ["Ga", 0.7308, 0.7441, 0.3341], ["P", 0.1237, 0.378, 0.3023], ["P", 0.3689, 0.1145, 0.3023], ["P", 0.1215, 0.8741, 0.3026], ["P", 0.3763, 0.6114, 0.3051], ["P", 0.6266, 0.3684, 0.3082], ["P", 0.8819, 0.1355, 0.3042], ["P", 0.6134, 0.8817, 0.3048], ["P", 0.8713, 0.6293, 0.3037], ["Ga", 0.001, 0.2522, 0.2687], ["Ga", 0.2463, 0.9966, 0.2684], ["Ga", 0.9969, 0.7516, 0.2691], ["Ga", 0.2507, 0.4982, 0.269], ["Ga", 0.5023, 0.2455, 0.2713], ["Ga", 0.7509, 0.0053, 0.271], ["Ga", 0.4982, 0.7457, 0.2704], ["Ga", 0.7438, 0.4962, 0.2709], ["P", 0.125, 0.125, 0.2358], ["P", 0.375, 0.375, 0.2358], ["P", 0.125, 0.625, 0.2358], ["P", 0.375, 0.875, 0.2358], ["P", 0.625, 0.125, 0.2358], ["P", 0.875, 0.375, 0.2358], ["P", 0.625, 0.625, 0.2358], ["P", 0.875, 0.875, 0.2358], ["Ga", 0.0, 0.0, 0.2021], ["Ga", 0.25, 0.25, 0.2021], ["Ga", 0.0, 0.5, 0.2021], ["Ga", 0.25, 0.75, 0.2021], ["Ga", 0.5, 0.0, 0.2021], ["Ga", 0.75, 0.25, 0.2021], ["Ga", 0.5, 0.5, 0.2021], ["Ga", 0.75, 0.75, 0.2021], ["P", 0.125, 0.375, 0.1684], ["P", 0.375, 0.125, 0.1684], ["P", 0.125, 0.875, 0.1684], ["P", 0.375, 0.625, 0.1684], ["P", 0.625, 0.375, 0.1684], ["P", 0.875, 0.125, 0.1684], ["P", 0.625, 0.875, 0.1684], ["P", 0.875, 0.625, 0.1684], ["Ga", 0.0, 0.25, 0.1347], ["Ga", 0.25, 0.0, 0.1347], ["Ga", 0.0, 0.75, 0.1347], ["Ga", 0.25, 0.5, 0.1347], ["Ga", 0.5, 0.25, 0.1347], ["Ga", 0.75, 0.0, 0.1347], ["Ga", 0.5, 0.75, 0.1347], ["Ga", 0.75, 0.5, 0.1347], ["P", 0.125, 0.125, 0.101], ["P", 0.375, 0.375, 0.101], ["P", 0.125, 0.625, 0.101], ["P", 0.375, 0.875, 0.101], ["P", 0.625, 0.125, 0.101], ["P", 0.875, 0.375, 0.101], ["P", 0.625, 0.625, 0.101], ["P", 0.875, 0.875, 0.101], ["Ga", 0.0004, 0.9971, 0.0685], ["Ga", 0.2528, 0.2506, 0.0685], ["Ga", 0.0008, 0.502, 0.0677], ["Ga", 0.2495, 0.75, 0.0673], ["Ga", 0.5025, 0.0008, 0.0666], ["Ga", 0.7502, 0.2482, 0.0671], ["Ga", 0.5043, 0.5004, 0.0646], ["Ga", 0.746, 0.7494, 0.0652], ["P", 0.1322, 0.378, 0.0355], ["P", 0.3769, 0.1299, 0.0343], ["P", 0.1233, 0.8754, 0.0347], ["P", 0.3691, 0.6305, 0.0305], ["P", 0.6367, 0.3713, 0.0303], ["P", 0.8771, 0.119, 0.0352], ["P", 0.622, 0.8829, 0.0288], ["P", 0.8791, 0.6233, 0.0325], ["Ga", 0.0168, 0.2387, 0.0059], ["Ga", 0.2353, 0.0168, 0.0033], ["Ga", 0.9949, 0.7622, 0.9995], ["Ga", 0.2613, 0.4785, 0.998], ["Ga", 0.4884, 0.259, 0.9983], ["Ga", 0.784, 0.989, 0.9962], ["Ga", 0.4553, 0.7895, 0.9977], ["Ga", 0.8031, 0.4641, 0.9984], ["O", 0.1307, 0.5303, 0.713], ["Sr", 0.2434, 0.5587, 0.5067], ["O", 0.4703, 0.6748, 0.5687], ["O", 0.3763, 0.3919, 0.5223], ["O", 0.1837, 0.2053, 0.5772], ["O", 0.1237, 0.1284, 0.9827], ["O", 0.5035, 0.7364, 0.7242], ["Sr", 0.9177, 0.507, 0.6875], ["Sr", 0.9982, 0.0628, 0.9359], ["O", 0.3973, 0.3905, 0.9853], ["Sr", 0.7026, 0.715, 0.693], ["O", 0.7541, 0.51, 0.9567], ["Sr", 0.2412, 0.7125, 0.9394], ["O", 0.1522, 0.24, 0.4274], ["Sr", 0.7079, 0.814, 0.4648], ["O", 0.3245, 0.8487, 0.6581], ["Sr", 0.3697, 0.2349, 0.7164], ["O", 0.1324, 0.6242, 0.794], ["Sr", 0.1755, 0.7106, 0.6217], ["Sr", 0.3916, 0.8547, 0.542], ["Sr", 0.0857, 0.6144, 0.8538], ["O", 0.6311, 0.1938, 0.5184], ["Sr", 0.5224, 0.4112, 0.6585], ["Sr", 0.8319, 0.7097, 0.9359], ["O", 0.3307, 0.6045, 0.4462], ["Sr", 0.07, 0.2422, 0.8667], ["Sr", 0.8202, 0.1993, 0.4839], ["O", 0.7978, 0.1265, 0.5983], ["O", 0.2699, 0.9369, 0.813], ["O", 0.5229, 0.1562, 0.6781], ["Sr", 0.0176, 0.7774, 0.397], ["Sr", 0.5672, 0.5558, 0.7538], ["Sr", 0.3995, 0.1987, 0.5513], ["Sr", 0.467, 0.7106, 0.3992], ["O", 0.9348, 0.6182, 0.8944], ["O", 0.3319, 0.5367, 0.6424], ["Sr", 0.2784, 0.929, 0.8679], ["O", 0.8541, 0.7455, 0.507], ["Sr", 0.5353, 0.9911, 0.9521], ["O", 0.7616, 0.2087, 0.3804], ["O", 0.5084, 0.8749, 0.4371], ["Sr", 0.5374, 0.3699, 0.4821], ["O", 0.5839, 0.8683, 0.5134], ["O", 0.9708, 0.6848, 0.6501], ["O", 0.4972, 0.0519, 0.3755], ["O", 0.4351, 0.2422, 0.4415], ["Sr", 0.9724, 0.1508, 0.4049], ["O", 0.7461, 0.0553, 0.9556], ["Sr", 0.842, 0.5565, 0.6141], ["Sr", 0.2998, 0.8188, 0.4625], ["Sr", 0.7071, 0.9762, 0.3924], ["O", 0.9, 0.4156, 0.3593], ["Sr", 0.6763, 0.6705, 0.543], ["O", 0.6908, 0.7361, 0.3764], ["Sr", 0.0127, 0.4636, 0.9306], ["O", 0.1567, 0.5717, 0.5703], ["Sr", 0.3685, 0.4905, 0.5824], ["O", 0.8779, 0.6741, 0.4328], ["O", 0.5105, 0.7545, 0.9558], ["O", 0.4176, 0.5639, 0.7967], ["O", 0.3383, 0.909, 0.9791], ["O", 0.821, 0.4796, 0.5568], ["Sr", 0.7623, 0.5203, 0.4035], ["O", 0.65, 0.8953, 0.6616], ["O", 0.1805, 0.4184, 0.8787], ["Sr", 0.0101, 0.1709, 0.6211], ["O", 0.17, 0.7925, 0.5108], ["O", 0.2616, 0.7179, 0.8804], ["Sr", 0.0243, 0.6891, 0.7465], ["O", 0.1205, 0.6305, 0.3564], ["O", 0.2332, 0.1787, 0.6697], ["O", 0.1442, 0.9144, 0.4299], ["O", 0.1766, 0.8711, 0.7369], ["Sr", 0.376, 0.5347, 0.8582], ["Sr", 0.3226, 0.326, 0.9261], ["Sr", 0.244, 0.4515, 0.7658], ["O", 0.931, 0.2498, 0.9102], ["Sr", 0.0121, 0.7244, 0.5494], ["O", 0.1373, 0.1282, 0.3567], ["O", 0.2379, 0.2315, 0.7631], ["O", 0.9434, 0.0359, 0.6641], ["Sr", 0.2864, 0.4124, 0.4165], ["O", 0.8909, 0.8756, 0.9794], ["Sr", 0.1819, 0.2305, 0.4859], ["Sr", 0.7263, 0.0991, 0.6565], ["O", 0.4748, 0.4494, 0.9044], ["O", 0.0743, 0.4245, 0.5012], ["Sr", 0.5146, 0.0495, 0.4782], ["Sr", 0.1431, 0.9724, 0.6825], ["Sr", 0.046, 0.3879, 0.5605], ["O", 0.8024, 0.0164, 0.4471], ["Sr", 0.5488, 0.2582, 0.3915], ["O", 0.156, 0.0767, 0.8949], ["Sr", 0.1324, 0.0209, 0.5473], ["Sr", 0.9933, 0.905, 0.4761], ["Sr", 0.1598, 0.0416, 0.7747], ["O", 0.3455, 0.8391, 0.3576], ["O", 0.4787, 0.9884, 0.584], ["O", 0.7427, 0.4065, 0.4572], ["Sr", 0.3243, 0.6456, 0.6953], ["O", 0.498, 0.3082, 0.602], ["O", 0.0053, 0.1019, 0.5036], ["O", 0.5266, 0.4931, 0.3829], ["Sr", 0.3097, 0.7579, 0.7824], ["O", 0.068, 0.8759, 0.5901], ["O", 0.4246, 0.4463, 0.7168], ["Sr", 0.6951, 0.2981, 0.572], ["O", 0.351, 0.337, 0.3582], ["O", 0.0371, 0.6894, 0.9611], ["O", 0.9816, 0.3857, 0.6342], ["Sr", 0.2829, 0.07, 0.4067], ["O", 0.2193, 0.5015, 0.955], ["O", 0.7418, 0.7807, 0.5885], ["O", 0.8194, 0.6132, 0.7334], ["O", 0.7016, 0.5333, 0.6591], ["O", 0.3246, 0.0511, 0.5092], ["O", 0.5177, 0.2039, 0.9561], ["Sr", 0.5294, 0.7975, 0.6169], ["Sr", 0.5338, 0.5345, 0.9536], ["Sr", 0.7412, 0.2738, 0.9389], ["O", 0.9098, 0.3406, 0.9819], ["Sr", 0.898, 0.5411, 0.4825], ["O", 0.9298, 0.9591, 0.3707], ["Sr", 0.6867, 0.9842, 0.5591], ["Sr", 0.887, 0.8712, 0.6266], ["Sr", 0.3911, 0.1245, 0.6284], ["Sr", 0.4746, 0.9309, 0.6956], ["Sr", 0.1772, 0.3951, 0.6624]]}, "definitions": "The barrier for holes is the channel's valence edge less the insulator's, and that for electrons is the insulator's conduction edge less the channel's. By our own rule, the glass's valence edge passes over one filled level for every 20 anions, which in oxides usually puts it 0.2 to 0.7 eV under the highest, and with nitrogen can put it further. Its conduction edge passes over up to as many empty levels that are spread over fewer than ten atoms.", "run_times": ["r²SCAN and HSE06 on the channel's crystal in our DFT code (8 atoms): 15 s on 16 vCPUs (AMD EPYC).", "melt, quench and vibrations of the glass with PET-MAD, 6 runs (100 atoms): 852 to 1,405 s each on 4 vCPUs (AMD EPYC, Intel Xeon).", "r²SCAN relaxation of the glass in our DFT code, 6 runs (100 atoms): 129 to 1,080 s each on 16 vCPUs (AMD EPYC, Intel Xeon).", "levels of the glass in our DFT code, once with HSE06 and twice with dielectric-dependent PBE0, 6 runs (100 atoms): 289 to 394 s each on 16 vCPUs (AMD EPYC, Intel Xeon).", "melt and quench of the insulator on the channel with PET-MAD, 10 runs (216 atoms): 408 to 1,104 s each on 16 vCPUs (AMD EPYC, Intel Xeon).", "r²SCAN relaxation of the stack in our DFT code, 10 runs (216 atoms): 193 to 566 s each on 16 vCPUs (AMD EPYC, Intel Xeon)."]}